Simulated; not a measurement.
{"formula": "K2NaAlBi2", "space_group": "Ibam", "property": "refractive index and optical absorption", "method": {"name": "r²SCAN+rVV10 by independent particles, moved to HSE06's gap, without excitons, local fields, phonons or spin–orbit coupling", "program": "dft", "known_error": "In our test on PbTe, whose gap spin–orbit coupling nearly closes, this method falsely made it a solar cell of 28% efficiency."}, "notes": ["If p, d or f levels of Bi form a band edge, spin–orbit coupling mixes them, which can shrink the spread between polarisations.", "The onsets share the error of HSE06's gap. In our tests on 56 compounds of Tl, Pb or Bi, HSE06 without spin–orbit coupling missed the measured gap by 0.5 eV on average, and was usually too wide.", "The remaining notes are on the crystal's structure and ground state.", "The ground state's two gaps alone don't show whether spin–orbit coupling has inverted the bands.", "Without spin–orbit coupling, the gap in r²SCAN+rVV10 of a compound of Pb, Bi or Po can be far wider than the real one, as it is in PbTe and Bi₂Te₃.", "With spin–orbit coupling a gap in r²SCAN+rVV10 is usually too narrow, unless the bands are inverted, so it needn't be nearer the real one than the gap without."], "caution": "Some of these results are doubtful; see the notes after them.", "values": {"refractive_index_at_long_wavelengths": 3.01, "electronic_permittivity": 9.08, "refractive_index_at_589_nm": 3.71, "refractive_index_at_589_nm_by_polarisation": {"along a": 3.69, "along b": 3.54, "along c": 3.94}, "birefringence_at_long_wavelengths": 0.224, "birefringence_at_589_nm": 0.408, "abbe_number": null, "onset_of_direct_absorption_at_1_per_μm_eV": 1.2, "onset_above_band_gap_eV": 0.1, "onset_of_direct_absorption_at_10_per_μm_eV": 1.79, "direct_absorption_at_589_nm_per_μm": 19, "efficiency_of_an_ideal_solar_cell_0.5_μm_thick_by_direct_absorption_percent": 29.5}, "structure": {"cell": {"a": 7.134, "b": 16.021, "c": 7.059}, "sites": [["K", "8j", 0.2341, 0.1699, 0], ["Na", "4a", 0, 0, 0.25], ["Al", "4b", 0.5, 0, 0.25], ["Bi", "8j", 0.2089, 0.3978, 0]], "relaxed_in": "r²SCAN+rVV10", "starting_structure": "a calculated one from the Open Quantum Materials Database"}, "ground_state": {"method": "r²SCAN+rVV10", "program": "dft", "energy_above_hull_meV_per_atom": 0, "magnetic_order": "none"}, "notes_on_the_results": {"notes": ["Spin–orbit coupling takes much of HSE06's gap, so this spectrum, which lacks it, may be far from the real one.", "Every transition is moved up by 0.09 eV, which makes the least direct gap 1.10 eV, as in HSE06. That is also its band gap.", "The transition across r²SCAN+rVV10's least direct gap, at Γ, is allowed: its Kane energy 2|p|²/m is 2.99 eV, as a mean over polarisations (9.0 along a, 0.00 along b and 0.00 along c). Another strong transition lies only 0.03 eV higher, and isn't counted.", "Some polarisation reaches 1 per μm at 1.15 eV, and at 1.38 eV all of them do, a spread of 0.24 eV. By axis, it is first reached at 1.15 eV along a, 1.38 eV along b and 1.18 eV along c.", "Up to 8 eV, the mean ε₂, smoothed by 0.1 eV, has a peak of 16 at 3.5 eV.", "Light of 589 nm lies above the direct gap, so the index there is the real part of a complex one, which we haven't tested and which can change fast with the wavelength. The mean index doesn't rise from 656 nm to 486, where it is 3.69 and 3.67, so it has no Abbe number.", "Sunlight (AM1.5G) offers 44.2 mA/cm² above the band gap of 1.10 eV, of which a film 500 nm thick on a mirror, with no reflection at its front, absorbs 39.7. With only the radiative loss of a perfect absorber with that gap, a film's efficiency would be 29.5%.", "Spin–orbit coupling, which is left out, narrows the least direct gap by 0.58 eV, and may move the onsets by as much. A solar cell's efficiency could be far from this one.", "Spin–orbit coupling may invert these bands, which would make this spectrum's edge false."]}, "run_times": {"this_property": ["HSE06 single point with band energies (12 atoms, 48 k-points, bands at 4 k-points): 55 s on 16 vCPUs (Intel Xeon).", "r²SCAN+rVV10 single point with independent-particle optics (12 atoms, 48 k-points, 130 bands, k·p interpolation between the k-points): 96 s on 4 vCPUs (Intel Xeon).", "r²SCAN+rVV10 single point with independent-particle optics (12 atoms, 48 k-points, 1 k-point for the optics, 21 empty bands): 47 s on 4 vCPUs (Intel Xeon).", "Together these used 24 vCPU-minutes."]}}